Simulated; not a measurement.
{"formula": "ZnSc2S4", "space_group": "Fd-3m", "property": "Seebeck coefficient against doping and temperature", "of": {"carriers": "holes"}, "method": {"name": "Boltzmann equation at a constant relaxation time, on HSE06's bands with spin–orbit coupling, as our own script fitted them to its levels and r²SCAN's", "program": "The DFT code and BoltzTraP2 26.3.1", "known_error": "In our tests on 16 doped crystals with gaps under 1 eV in r²SCAN, it missed 66 measured coefficients by 20 μV/K in the median, and nine in ten by under 70."}, "notes": ["BoltzTraP2 interpolated the bands from 42 k-points that symmetry leaves distinct, and misses further points near the edges by about 1 meV.", "Each mass is that of one parabolic band with as many holes and the same conductivity or Seebeck coefficient.", "While one sign of carrier conducts, the coefficient depends on how the relaxation time changes with energy, and not on its length. The second set of values has scattering in proportion to the density of states, which in doped crystals missed measurements by more, nearly always falling short, and sometimes had the wrong sign.", "Doping only moves the Fermi level in the static crystal's bands, which is crude at 10²¹ per cm³. Phonon drag and polarons are left out, and whether the crystal can be so doped or so heated isn't calculated."], "caution": "Some of these results are doubtful; see the notes after them.", "values": {"net_doping_per_cm3": [1e+18, 1e+19, 1e+20, 1e+21], "seebeck_coefficient_microvolt_per_K": {"300 K": [525, 330, 158, 54], "600 K": [639, 442, 253, 101], "900 K": [702, 504, 310, 136]}, "seebeck_coefficient_with_scattering_by_density_of_states_microvolt_per_K": {"300 K": [457, 263, 100, 31], "600 K": [565, 368, 184, 59], "900 K": [628, 431, 240, 85]}, "conductivity_over_relaxation_time_1e18_per_ohm_m_s": {"300 K": [0.034, 0.34, 3.2, 31], "600 K": [0.032, 0.32, 3.1, 30], "900 K": [0.031, 0.31, 3.1, 29]}, "undoped_seebeck_coefficient_microvolt_per_K": {"900 K": -351}, "undoped_seebeck_coefficient_with_scattering_by_density_of_states_microvolt_per_K": {"900 K": -831}, "undoped_conductivity_over_relaxation_time_1e18_per_ohm_m_s": {"900 K": 0.00042}, "undoped_carriers_of_each_sign_per_cm3": {"900 K": 3900000000000000.0}, "fermi_level_below_the_valence_band_top_eV": {"300 K": [-0.09, -0.03, 0.05, 0.23], "600 K": [-0.24, -0.12, 0.01, 0.22], "900 K": [-0.42, -0.24, -0.06, 0.19]}, "conductivity_mass_in_electron_masses": {"300 K": [0.83, 0.84, 0.88, 0.91], "600 K": [0.88, 0.89, 0.9, 0.93], "900 K": [0.92, 0.92, 0.92, 0.96]}, "seebeck_mass_in_electron_masses": {"300 K": [1.3, 1.3, 1.4, 1.8], "600 K": [1.5, 1.6, 1.6, 1.8], "900 K": [1.7, 1.7, 1.7, 1.8]}, "highest_power_factor_over_relaxation_time_1e10_W_per_m_K2_s": {"300 K": 10, "600 K": 31, "900 K": 55}, "doping_at_that_power_factor_per_cm3": {"300 K": 5e+20, "600 K": 7e+20, "900 K": 1e+21}, "seebeck_coefficient_at_that_power_factor_microvolt_per_K": {"300 K": 80, "600 K": 118, "900 K": 139}, "with_a_coefficient_of_at_least_100_microvolt_per_K": {"highest_power_factor_over_relaxation_time_1e10_W_per_m_K2_s": {"300 K": 9.6}, "doping_at_that_power_factor_per_cm3": {"300 K": 3e+20}, "seebeck_coefficient_at_that_power_factor_microvolt_per_K": {"300 K": 101}}, "gap_of_these_bands_eV": 1.53}, "structure": {"origin_choice": 2, "cell": {"a": 10.491}, "sites": [["Zn", "8a", 0.125, 0.125, 0.125], ["Sc", "16d", 0.5, 0.5, 0.5], ["S", "32e", 0.2545, 0.2545, 0.2545]], "relaxed_in": "r²SCAN", "starting_structure": "a calculated one from the Materials Project"}, "ground_state": {"method": "r²SCAN", "program": "dft", "energy_above_hull_meV_per_atom": 3, "magnetic_order": "none"}, "notes_on_the_results": {"notes": ["The bands are r²SCAN's, corrected by a fit to HSE06's own levels at 33 k-points. Near the edges the fit misses a point that is left out of it by about 1 meV, on average.", "The bands have a gap of 1.53 eV, against a gap of 0.90 eV in r²SCAN with spin–orbit coupling.", "Within 0.3 eV of their top, the valence bands have maxima at Γ (one valley, shared by 2 bands) and at Γ (one valley, 0.10 eV lower).", "The undoped values hang on the gap, and the coefficient above all on the assumption that electrons and holes have the same relaxation time. At 900 K they hold only for a perfect crystal, since a real one's defects can outnumber so few carriers. At 900 K the coefficient can be tens of μV/K off, since the sums count no state over 18 kT from the Fermi level. At 300 and 600 K the gap is too wide for the sums to give them.", "The highest power factor is sought among the dopings of 10¹⁷ to 10²¹ per cm³ that give the coefficient the carriers' own sign, and leave the Fermi level within 0.5 eV of the gap. At 300 K its coefficient is under 100 μV/K in size, so the carriers' own conduction of heat would leave a poor thermoelectric.", "The remaining notes are on the crystal's structure and ground state.", "Learned potentials relaxed some other structures of this formula and put them higher, and DFT didn't calculate them, so one may still be lower.", "At its size, the gap in r²SCAN is typically 20 to 40% too narrow, by our tests, and can be under half the real one."]}, "run_times": {"this_property": ["r²SCAN+SOC single point with band energies, 4 runs (14 atoms, 4×4×4 k-mesh): from 10 s (bands at 10 k-points) to 22 s (bands at 42 k-points) on 16 vCPUs (AMD EPYC), summing to 57 s.", "Gaussian-process model of a hybrid's correction to the bands, 3 runs: 1 to 2 s each on 4 vCPUs (AMD EPYC), summing to 4 s.", "HSE06+SOC single point with band energies, 2 runs (14 atoms, 16 k-points, light settings): 2.1 min (bands at 12 k-points) and 3.1 min (bands at 18 k-points) on 16 vCPUs (AMD EPYC).", "BoltzTraP2, band interpolation and Boltzmann transport (14 atoms, 8 bands, 42 irreducible k-points): 5 s on 4 vCPUs (AMD EPYC).", "BoltzTraP2, band interpolation and search for valleys (14 atoms, 8 bands, 42 irreducible k-points): 3 s on 4 vCPUs (AMD EPYC).", "Together these used 99 vCPU-minutes."]}}